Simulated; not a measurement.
{"formula": "Zr2I5Cl", "space_group": "Amm2", "property": "relaxed structure and formation energy", "method": {"name": "r²SCAN+rVV10", "program": "our DFT code", "known_error": "On crystals of molecules or chains in our tests, it missed measured formation enthalpies by 0.07 eV per atom and volumes by 3% on average. Its competing phases and elements may have used any of our builds. Put on one zero, their energies agreed within 0.13 meV per atom in nine of ten, but about one magnetic run in fifty ended in another state."}, "notes": ["A learned potential took the relaxation's first steps, and DFT finished it. No distortion of lower symmetry was looked for, except any that an order of spins or orbitals brings, so the crystal may be unstable against one.", "The values with spin–orbit coupling rest on a further run, with no atom moved. All the others leave it out. In our tests on six compounds, our DFT code and VASP differed by 0.01 eV per atom on average in the coupling's effect on the formation energy.", "The hull is built from a list of measured and predicted phases of these elements, in the same method. Most of those were relaxed by a learned potential and then loosely by DFT, which in a few left the potential's cell as it was.", "In our tests the cohesive energies of 22 transition metals missed by 0.4 eV per atom on average, and a compound carries its elements' errors in proportion.", "A label such as I1 counts that element's sites, in the structure's order.", "The formation energy is relative to ω-Zr (lower in r²SCAN+rVV10 than its usual form), solid I₂ and Cl₂ molecules.", "Our list of phases has no other structure of this formula, so none was compared."], "caution": "Some of these results are doubtful; see the notes after them.", "structure": {"cell": {"a": 6.509, "b": 12.687, "c": 7.195}, "sites": [["Zr", "4c", 0.2668, 0, 0], ["I", "2a", 0, 0, 0.3268], ["I", "4d", 0, 0.158, 0.8223], ["I", "4e", 0.5, 0.1694, 0.1627], ["Cl", "2b", 0.5, 0, 0.7158]], "relaxed_in": "r²SCAN+rVV10", "before_relaxation": {"source": "a calculated one from the Open Quantum Materials Database", "space_group": "Amm2", "cell": {"a": 6.498, "b": 13.437, "c": 7.614}, "sites": [["Zr", "4c", 0.2606, 0, 0], ["I", "2a", 0, 0, 0.3132], ["I", "4d", 0, 0.1506, 0.8263], ["I", "4e", 0.5, 0.1616, 0.1493], ["Cl", "2b", 0.5, 0, 0.7325]]}}, "values": {"formation_energy_eV_per_atom": -1.27, "energy_above_hull_meV_per_atom": 10, "cohesive_energy_eV_per_atom": 3.84, "band_gap_eV": 0.19, "gap_is_direct": false, "least_direct_gap_eV": 0.42, "density_g_per_cm3": 4.76, "volume_Å3_per_atom": 37.14, "magnetic_order": "none", "formation_energy_with_spin_orbit_eV_per_atom": -1.256, "band_gap_with_spin_orbit_eV": 0.18, "least_direct_gap_with_spin_orbit_eV": 0.41, "dimensions_of_bonding": 1, "is_polar": true, "nearest_neighbours_Å": {"Zr–Cl": 2.55, "Zr–I": 2.88}, "neighbours": {"Zr": "1 Cl at 2.55 Å, 5 I (2 at 2.88, 1 at 2.92 and 2 at 2.94 Å) and 2 Zr at 3.04 and 3.47 Å [ZrClI₅ octahedron, angles 86 to 97°]", "I1": "2 Zr at 2.92 Å (73° apart)", "I2": "2 Zr at 2.94 Å (72° apart)", "I3": "2 Zr at 2.88 Å (64° apart)", "Cl": "2 Zr at 2.55 Å (73° apart)"}, "lowest_mixture_of_other_formulas": [{"formula": "ZrI3", "space_group": "Pmmn", "share_of_atoms": 0.833, "formation_energy_eV_per_atom": -1.113, "structure_is_from": "the Materials Project"}, {"formula": "ZrCl4", "space_group": "P2/c", "share_of_atoms": 0.104, "formation_energy_eV_per_atom": -2.161, "structure_is_from": "the Materials Project"}, {"formula": "ZrCl2", "space_group": "R3m", "share_of_atoms": 0.062, "formation_energy_eV_per_atom": -2.04, "structure_is_from": "the Materials Project"}], "energy_above_that_mixture_meV_per_atom": 10}, "notes_on_the_results": {"notes": ["With a gap as narrow as this crystal's, r²SCAN+rVV10 can put the wrong valley lowest, as it does in Ge.", "Through its 5 I and 1 Cl, Zr shares faces with 2 Zr.", "The strongest bonds, judged by their lengths, form chains, and the shortest contact between those is I–I at 4.09 Å.", "No lower state came from starting with parallel or opposed spins.", "The band gap is indirect, from the zone-boundary point k = (0.5, 1, 0) to the zone-boundary point k = (0, 1, 0). The least direct gap lies at the zone-boundary point k = (0.5, 1, 0). Here k is in the reciprocal axes of the conventional cell.", "Spin–orbit coupling changes the gap by at most a third, and on average narrows the direct gaps by under a third of the least one, so the bands are taken not to be inverted by it.", "In r²SCAN+rVV10, a gap as narrow as this crystal's is often half the real one, or less."]}, "run_times": {"relaxation_and_ground_state": ["The learned potential PET-MAD, first guess at the structure, which DFT may not use (8 atoms): 9 s on 4 vCPUs (Intel Xeon).", "Our DFT code, r²SCAN+rVV10 single point, 6 runs (8 atoms): from 8 s (48 k-points, light settings) to 21 s (48 k-points, spin-polarised, light settings) on 4 vCPUs, summing to 94 s.", "Our DFT code, r²SCAN+rVV10 relaxation, 2 runs (8 atoms): 10 s (128 k-points, 5 steps) and 17 s (72 k-points, 7 steps) on 16 vCPUs.", "Our DFT code, r²SCAN+rVV10 single point with band energies (8 atoms, 96 k-points, bands at 84 k-points): 10 s on 16 vCPUs (Intel Xeon).", "Our DFT code, r²SCAN+rVV10 single point with band energies (8 atoms, 96 k-points, bands at 14 k-points): 15 s on 4 vCPUs (Intel Xeon).", "Our DFT code, r²SCAN+rVV10+SOC single point with band energies, 2 runs (8 atoms, 48 k-points): 11 s (bands at 11 k-points) and 23 s (with a search for the band edges over many further k-points) on 16 vCPUs (Intel Xeon).", "Together these used 27 vCPU-minutes."]}}